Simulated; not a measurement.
{"material": "amorphous Hf₄₁Si₃₂Al₂₇ oxide", "family": "amorphous high-κ oxides", "design": {"base": "Hf", "second": "Al", "second_percent": 27, "third": "Si", "third_percent": 32, "fourth": null, "fourth_percent": 0, "nitrogen": 0}, "nominal_atomic_percent": {"Al": 9.42, "Hf": 14.31, "O": 65.1, "Si": 11.17}, "method": "One cell of this glass, which learned potentials quenched from the melt and DFT then relaxed. One cell's values scatter about the glass's. Springs kept the hot anions from pairing. So fast a quench leaves more disorder than a real glass has, and the composition may really crystallise or unmix. VASP then calculated the cells in r²SCAN+rVV10 at one k-point, without spin. A cell counts as relaxed if no force is over 0.15 eV/Å. A learned potential proposes how the ions follow a strain or a field, and directions in which it slides are pinned. That can leave one cell's modulus a fifth too high. The moduli are Voigt's averages, an upper bound. Neighbours are counted within 1.32 times the cation's usual distance to its three nearest anions, and their means are over the cations. The mean bond length averages each kind of bond's median. The formation energy is from the elements' crystals and molecules, whose runs had their own cutoff and k-meshes, with no correction. The electrons' responses are plain r²SCAN's. The spectrum is of independent electrons on a finer mesh, with the empty bands raised by HSE06's shift. Tauc's line is fitted where α is 30,000 to 200,000 per cm, and no gap is given where it ends well below the cells' lowest transitions. The index is at 633 nm, from ε∞ in a finite field, with that spectrum's dispersion.", "check_against_measurements": {"summary": "Against measurements on dense films and bulk glasses of oxides and oxynitrides, this method's mean error, and its root-mean-square error in a change, were: density 1% low and 5% (45 cases); Young's modulus 18% low and 21% (29 cases); index 1% high and 3% (34 cases); dielectric constant κ 3% low and 37% (76 cases); Tauc gap 13% low and 23% (31 cases, and 1 with no value). Over amorphous materials of all sorts, they were 1% high and 2% for 50 bond lengths, and 1% high and 13% for 53 coordination numbers. No formation energy or thermal conductivity was compared.", "properties": {"density": {"bar": "met", "least_change_taken_as_resolved": "12%"}, "Young's modulus": {"bar": "missed, with an error in a change of 21% (23% among films), against a bar of 11% and 64% for predicting no change", "least_change_taken_as_resolved": "26%"}, "refractive index": {"bar": "missed, with an error in a change of 4.1% among films, against a bar of 3.5% and 19% for predicting no change", "least_change_taken_as_resolved": "7%"}, "dielectric constant κ": {"bar": "missed, with an error in a change of 37% (45% among films), against a bar of 15% and 90% for predicting no change", "least_change_taken_as_resolved": "57%"}, "Tauc gap": {"bar": "missed, with an error in a change of 23%, against a bar of 9% and 39% for predicting no change", "least_change_taken_as_resolved": "26%"}, "mean bond length": {"bar": "missed, with an error in a change of 2.7% among films, against a bar of 2% and 22% for predicting no change", "least_change_taken_as_resolved": "4%"}, "mean coordination number": {"bar": "missed, with an error in a change of 13% (15% among films), against a bar of 10% and 69% for predicting no change", "least_change_taken_as_resolved": "17%"}}}, "atoms_in_the_cell": {"Al": 8, "Hf": 14, "O": 64, "Si": 12}, "density_g_per_cm3": 5.238, "youngs_modulus_gpa": 105.483, "mean_coordination": 4.735, "mean_bond_length_angstrom": 1.868, "formation_energy_ev_per_atom": -3.308, "static_dielectric_constant": 8.721, "refractive_index": 1.753, "tauc_gap_ev": 6.068, "bulk_modulus_gpa": 89.663, "shear_modulus_gpa": 40.448, "electronic_dielectric_constant": 3.012, "hse06_gap_between_levels_at_gamma_ev": 5.91, "failures": [], "structure_from_the_learned_potential": {"cubic_cell_side_angstrom": 10.905, "positions_angstrom": {"Al": [[6.864, 5.989, 10.339], [4.757, 6.494, 5.207], [0.366, 2.67, 1.988], [0.311, 0.762, 6.868], [2.982, 1.987, 7.498], [0.683, 7.085, 10.76], [3.544, 5.772, 0.518], [10.443, 5.665, 2.747]], "Hf": [[7.557, 3.846, 8.426], [2.817, 9.309, 7.361], [7.573, 9.366, 10.166], [3.899, 9.25, 3.62], [9.274, 1.384, 4.065], [6.68, 4.007, 3.405], [1.691, 3.672, 10.04], [5.334, 3.217, 0.49], [9.364, 7.224, 5.328], [5.861, 7.256, 1.914], [3.554, 2.168, 3.031], [8.4, 10.008, 6.893], [5.085, 0.303, 5.666], [8.937, 3.432, 0.494]], "O": [[10.505, 1.602, 8.171], [0.382, 4.098, 5.81], [3.59, 5.957, 2.289], [3.04, 6.429, 4.909], [3.835, 0.479, 7.203], [4.787, 1.307, 1.251], [7.804, 6.537, 6.371], [3.578, 0.325, 3.823], [1.598, 7.749, 7.602], [5.412, 4.804, 5.055], [9.281, 5.885, 3.975], [3.817, 9.349, 5.611], [3.791, 8.828, 8.979], [1.565, 1.862, 6.233], [8.655, 2.178, 9.827], [6.818, 0.181, 6.58], [2.64, 3.324, 4.372], [4.063, 7.528, 0.317], [5.288, 7.17, 6.719], [7.253, 8.509, 8.133], [6.862, 5.767, 2.701], [8.745, 10.623, 8.869], [6.549, 3.361, 6.866], [10.622, 8.258, 4.032], [8.214, 10.81, 3.401], [10.554, 6.253, 6.86], [2.046, 2.323, 1.825], [10.059, 4.084, 2.104], [3.427, 10.252, 0.157], [2.112, 8.089, 2.979], [5.19, 2.218, 4.931], [3.55, 4.019, 0.003], [10.825, 7.169, 1.596], [9.759, 0.437, 5.853], [9.939, 8.578, 7.068], [2.417, 2.176, 9.083], [8.799, 9.957, 0.686], [9.336, 4.084, 7.633], [1.231, 10.373, 7.416], [3.889, 3.379, 6.947], [8.086, 2.843, 4.251], [8.083, 8.913, 5.155], [0.269, 2.311, 3.915], [6.695, 5.863, 8.584], [5.892, 10.008, 4.234], [1.16, 5.53, 3.286], [8.288, 4.938, 10.357], [10.66, 0.411, 10.552], [9.947, 1.315, 1.939], [0.096, 3.061, 0.155], [1.652, 8.491, 10.683], [1.789, 5.73, 10.857], [4.936, 3.528, 2.555], [0.935, 4.538, 8.421], [6.076, 10.473, 10.612], [5.057, 7.559, 3.789], [7.042, 7.602, 0.048], [7.248, 3.184, 1.527], [10.499, 7.25, 9.388], [5.527, 5.459, 0.434], [5.013, 9.488, 1.912], [7.367, 8.393, 2.628], [0.251, 9.857, 1.953], [6.206, 3.125, 9.692]], "Si": [[10.125, 10.774, 1.08], [10.775, 4.646, 7.244], [4.854, 10.659, 0.764], [3.214, 8.736, 10.478], [6.726, 7.074, 7.419], [1.253, 2.993, 5.057], [7.366, 9.494, 3.766], [9.704, 1.0, 9.377], [0.455, 8.399, 2.64], [5.179, 3.471, 6.025], [0.044, 7.553, 7.865], [2.502, 6.35, 3.411]]}}, "structure_relaxed_by_dft": {"cubic_cell_side_angstrom": 10.892, "positions_angstrom": {"Al": [[6.869, 5.988, 10.335], [4.734, 6.495, 5.205], [0.37, 2.672, 1.974], [0.312, 0.755, 6.838], [2.971, 1.977, 7.492], [0.668, 7.069, 10.757], [3.542, 5.765, 0.515], [10.413, 5.65, 2.753]], "Hf": [[7.556, 3.854, 8.415], [2.825, 9.296, 7.345], [7.56, 9.361, 10.135], [3.901, 9.237, 3.612], [9.276, 1.393, 4.051], [6.678, 4.01, 3.41], [1.701, 3.66, 10.045], [5.341, 3.219, 0.495], [9.342, 7.208, 5.33], [5.856, 7.25, 1.904], [3.563, 2.168, 3.018], [8.393, 10.006, 6.874], [5.069, 0.302, 5.651], [8.919, 3.42, 0.498]], "O": [[10.516, 1.591, 8.154], [0.406, 4.104, 5.802], [3.584, 5.945, 2.285], [3.02, 6.435, 4.906], [3.824, 0.468, 7.195], [4.79, 1.311, 1.261], [7.773, 6.525, 6.359], [3.578, 0.327, 3.82], [1.602, 7.734, 7.607], [5.39, 4.811, 5.048], [9.255, 5.853, 3.99], [3.831, 9.329, 5.601], [3.781, 8.844, 8.984], [1.57, 1.86, 6.221], [8.663, 2.164, 9.825], [6.795, 0.175, 6.573], [2.658, 3.331, 4.364], [4.052, 7.523, 0.323], [5.258, 7.161, 6.728], [7.243, 8.498, 8.125], [6.864, 5.759, 2.677], [8.745, 10.608, 8.851], [6.535, 3.376, 6.858], [10.61, 8.248, 4.047], [8.217, 10.799, 3.394], [10.539, 6.245, 6.855], [2.056, 2.355, 1.804], [10.041, 4.073, 2.101], [3.408, 10.246, 0.188], [2.098, 8.065, 2.967], [5.187, 2.223, 4.92], [3.565, 4.022, 10.872], [10.79, 7.152, 1.601], [9.741, 0.441, 5.836], [9.919, 8.568, 7.061], [2.412, 2.155, 9.082], [8.777, 9.947, 0.681], [9.332, 4.064, 7.609], [1.224, 10.338, 7.358], [3.874, 3.37, 6.939], [8.076, 2.834, 4.256], [8.07, 8.901, 5.153], [0.282, 2.316, 3.901], [6.69, 5.862, 8.584], [5.882, 9.997, 4.218], [1.145, 5.516, 3.28], [8.287, 4.936, 10.345], [10.665, 0.388, 10.536], [9.941, 1.312, 1.932], [0.088, 3.054, 0.149], [1.633, 8.479, 10.686], [1.782, 5.719, 10.857], [4.931, 3.544, 2.552], [0.943, 4.53, 8.42], [6.06, 10.47, 10.584], [5.052, 7.545, 3.787], [7.032, 7.607, 0.047], [7.238, 3.182, 1.542], [10.472, 7.236, 9.384], [5.527, 5.456, 0.435], [5.021, 9.477, 1.907], [7.366, 8.375, 2.629], [0.247, 9.842, 1.96], [6.228, 3.113, 9.689]], "Si": [[10.111, 10.756, 1.077], [10.774, 4.638, 7.237], [4.851, 10.65, 0.764], [3.195, 8.734, 10.48], [6.705, 7.067, 7.419], [1.269, 2.996, 5.046], [7.362, 9.485, 3.759], [9.711, 0.992, 9.361], [0.445, 8.379, 2.642], [5.163, 3.477, 6.016], [0.041, 7.546, 7.862], [2.491, 6.338, 3.402]]}}, "run_times": ["melt and quench on the learned potential PET-MAD-S 1.6 (with VASP's single points, to correct its pressure), 5 runs (98 to 103 atoms): 4,512 to 5,065 s each on 4 vCPUs (Intel Xeon).", "r²SCAN+rVV10 relaxation in VASP, 6 runs (98 to 103 atoms): 319 to 1,050 s each on 16 vCPUs (AMD EPYC).", "r²SCAN response to a field in VASP, 4 runs (98 to 103 atoms): 774 to 1,625 s each on 16 vCPUs (AMD EPYC, Intel Xeon).", "r²SCAN+rVV10 force constants in VASP, 4 runs (98 to 103 atoms): 567 to 991 s each on 16 vCPUs (AMD EPYC, Intel Xeon).", "r²SCAN+rVV10 elastic constants in VASP, with no result: 700 s on 16 vCPUs (AMD EPYC).", "HSE06 levels in VASP, 4 runs (98 to 103 atoms): 161 to 210 s each on 16 vCPUs (AMD EPYC, Intel Xeon).", "r²SCAN optical spectrum in VASP, 4 runs (98 to 103 atoms): 445 to 638 s each on 16 vCPUs (AMD EPYC, Intel Xeon).", "r²SCAN+rVV10 elastic constants in VASP, 5 runs (98 to 103 atoms): 703 to 1,421 s each on 16 vCPUs (AMD EPYC, Intel Xeon).", "melt and quench on the learned potential PET-MAD-S 1.6 (100 atoms): 4,104 s on 4 vCPUs (Intel Xeon)."]}